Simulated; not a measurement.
{"formula": "(NH4)2NaFeF6", "space_group": "Fm-3m", "property": "quasiparticle band gap", "method": {"name": "G₀W₀ from r²SCAN, without phonons or spin–orbit coupling, but for the values that name the coupling", "program": "VASP 6.6.1", "known_error": "In our tests on 16 magnetic insulators of 3d metals, G₀W₀ from r²SCAN missed the measured gap, mostly an optical one, by 0.35 eV on average and by 1.1 at worst, and was usually too narrow."}, "notes": ["The d orbitals of Fe are filled as in the ground state, but neither r²SCAN nor G₀W₀ has a U.", "Whether the gap is direct is judged in the zone of the magnetic cell, which is twice as large as the crystal's primitive cell and folds its bands.", "Excitations within a partly filled d shell can absorb light far below this gap.", "VASP gives the quasiparticle levels, in the ground state's magnetic order, and our own scripts extrapolate them in k-points and basis and interpolate them between k-points.", "The remaining notes are on the crystal's structure and ground state.", "r²SCAN+U can choose the wrong magnetic order, or give one to a crystal that really has none."], "caution": "Some of these results are doubtful; see the notes after them.", "structure": {"cell": {"a": 8.525}, "sites": [["Na", "4a", 0, 0, 0], ["Fe", "4b", 0.5, 0.5, 0.5], ["N", "8c", 0.25, 0.25, 0.25], ["H", "32f", 0.3191, 0.3191, 0.3191], ["F", "24e", 0.2727, 0, 0]], "relaxed_in": "r²SCAN+U (U = 2.5 eV on Fe)", "starting_structure": "a calculated one from the Materials Project"}, "values": {"band_gap_eV": 6.64, "gap_type": "direct, or nearly so", "least_direct_gap_eV": 6.64, "numerical_error_eV": 0.18, "band_gap_with_spin_orbit_eV": 6.63, "band_gap_in_r²SCAN_eV": 2.76, "quasiparticle_weight_at_valence_top": 0.78, "quasiparticle_weight_at_conduction_bottom": 0.73}, "ground_state": {"method": "r²SCAN+U", "program": "our DFT code", "energy_above_hull_meV_per_atom": 5, "band_gap_eV": 3.9, "magnetic_order": "antiferromagnetic"}, "notes_on_the_results": {"notes": ["Other k-points, in another valley or along a flat band, lie so near an edge in energy that whether the gap is direct is too close to tell.", "By their charge within the atoms' spheres, the states at the top are 49% F p and 44% Fe d, and those at the bottom 84% Fe d. In these runs r²SCAN's own gap is 2.76 eV. The electrons' permittivity ε∞, in the RPA on r²SCAN's orbitals, is 2.1 on the finest mesh. The quasiparticles' weights Z are 0.78 at the top and 0.73 at the bottom.", "Convergence: meshes of 2 and 8 k-points, with the screening and the empty bands cut off at 100 eV, put the two edge states 7.42 eV apart. Extrapolating the mesh changes that by +0.01 eV, and extrapolating the basis by −0.79 eV. These steps are numerical, and only their sum is G₀W₀'s gap. The basis's effect was found on a coarse mesh, in the chemical cell with parallel spins, with cutoffs of up to 360 eV, and carried to these states by a fit on their orbitals. The gap's numerical error is about ±0.18 eV, mostly from the basis.", "With spin–orbit coupling and the spins along c, the gap is 6.63 eV. The shifts are those of like states in self-consistent r²SCAN+U, at the edges' k-points and others near them in energy. That run has a U of 4 eV, starts from the collinear filling of the d orbitals, and tries no other."]}, "run_times": {"this_property": ["VASP, G₀W₀@r²SCAN quasiparticle energies with ground states in r²SCAN+U and r²SCAN, 2 runs (100 eV screening cutoff, spin-polarised): 2.6 min (18 atoms, 4 k-points, 400 bands) and 8.2 min (36 atoms, 2 k-points, 784 bands) on 16 vCPUs (AMD EPYC).", "VASP, G₀W₀@r²SCAN quasiparticle energies with ground states in r²SCAN+U and r²SCAN, 3 runs (spin-polarised): from 10 min (18 atoms, 4 k-points, 1,504 bands, 260 eV screening cutoff) to 37 min (18 atoms, 4 k-points, 2,432 bands, 360 eV screening cutoff) on 32 vCPUs (AMD EPYC), summing to 78 min.", "VASP, r²SCAN+U band energies with and without spin–orbit coupling, including ground states in r²SCAN+U and r²SCAN (36 atoms, 2 k-points, spin-polarised): 38 min on 16 vCPUs (AMD EPYC).", "Together these used 55 vCPU-hours."]}}